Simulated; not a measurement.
{"formula": "K2Ga2O(BO3)2", "space_group": "P321", "property": "infrared spectrum", "method": {"name": "r²SCAN, from the harmonic vibrations at Γ and the Born charges", "program": "dft", "known_error": "In our tests of r²SCAN on 200 measured infrared and Raman lines of 41 crystals, half of the frequencies were within 1.6% and nine in ten within 7%, soft ones worst, but no intensity was compared with a measurement."}, "notes": ["By symmetry, the optical modes are 18A1, seen in Raman spectra alone; 20A2, seen in infrared spectra alone; and 38E, seen in both Raman and infrared spectra.", "Only a few kinds of bond are examined in naming a mode's motion, so it may also stretch others.", "The lines are at their harmonic, transverse frequencies. Stability away from Γ wasn't calculated. Intensities are areas, averaged over directions and for a mole of the formula as it's written. A relative one has the largest as 100, and is null where symmetry forbids the line. Brackets give the direction of the field that is absorbed. Only the main shares of the kinetic energy are given.", "The remaining notes are on the crystal's structure and ground state.", "The gap in r²SCAN is typically 20 to 30% too narrow, by our tests."], "caution": "Some of these results are doubtful; see the notes after them.", "structure": {"cell": {"a": 8.569, "c": 8.721}, "sites": [["K", "3e", 0.3518, 0, 0], ["K", "3f", 0.3208, 0, 0.5], ["Ga", "2c", 0, 0, 0.2054], ["Ga", "2d", "1/3", "2/3", 0.2723], ["Ga", "2d", "1/3", "2/3", 0.6849], ["B", "6g", -0.0002, 0.6647, 0.7571], ["O", "1a", 0, 0, 0], ["O", "2d", "1/3", "2/3", 0.4785], ["O", "6g", 0.0741, 0.8446, 0.7229], ["O", "6g", 0.1022, 0.5824, 0.7531], ["O", "6g", 0.1792, 0.7425, 0.2029]], "relaxed_in": "r²SCAN", "starting_structure": "a measured one from the Crystallography Open Database"}, "values": {"infrared_active_lines": 58, "strongest_line_cm-1": 1255, "its_intensity_km_per_mol": 4959, "total_intensity_km_per_mol": 8336, "highest_polar_longitudinal_frequency_cm-1": 1371, "lines": [{"frequency_cm-1": 21, "symmetry": "E (⊥ c)", "relative_intensity": 0, "raman_active": true, "kinetic_energy": "O 71%, K 15%"}, {"frequency_cm-1": 51, "symmetry": "E (⊥ c)", "relative_intensity": 0, "raman_active": true, "kinetic_energy": "O 47%, K 24%, Ga 21%"}, {"frequency_cm-1": 55, "symmetry": "A1", "relative_intensity": null, "raman_active": true, "kinetic_energy": "O 44%, Ga 44%"}, {"frequency_cm-1": 57, "symmetry": "A2 (∥ c)", "relative_intensity": 0, "raman_active": false, "kinetic_energy": "Ga 47%, O 47%"}, {"frequency_cm-1": 67, "symmetry": "E (⊥ c)", "relative_intensity": 0, "raman_active": true, "kinetic_energy": "O 70%, K 15%"}, {"frequency_cm-1": 78, "symmetry": "E (⊥ c)", "relative_intensity": 0, "raman_active": true, "kinetic_energy": "O 67%, Ga 23%"}, {"frequency_cm-1": 91, "symmetry": "E (⊥ c)", "relative_intensity": 0, "raman_active": true, "kinetic_energy": "K 78%, O 17%"}, {"frequency_cm-1": 97, "symmetry": "A2 (∥ c)", "relative_intensity": 0, "raman_active": false, "kinetic_energy": "K 92%"}, {"frequency_cm-1": 97, "symmetry": "E (⊥ c)", "relative_intensity": 0, "raman_active": true, "kinetic_energy": "K 67%, O 25%"}, {"frequency_cm-1": 101, "symmetry": "E (⊥ c)", "relative_intensity": 0, "raman_active": true, "kinetic_energy": "K 76%"}, {"frequency_cm-1": 109, "symmetry": "A2 (∥ c)", "relative_intensity": 0, "raman_active": false, "kinetic_energy": "K 94%"}, {"frequency_cm-1": 111, "symmetry": "A1", "relative_intensity": null, "raman_active": true, "kinetic_energy": "K 83%"}, {"frequency_cm-1": 120, "symmetry": "E (⊥ c)", "relative_intensity": 0, "raman_active": true, "kinetic_energy": "K 62%, O 25%"}, {"frequency_cm-1": 123, "symmetry": "A1", "relative_intensity": null, "raman_active": true, "kinetic_energy": "K 98%"}, {"frequency_cm-1": 130, "symmetry": "E (⊥ c)", "relative_intensity": 0, "raman_active": true, "kinetic_energy": "O 70%, Ga 15%", "motion": "turns BO₃ groups"}, {"frequency_cm-1": 137, "symmetry": "E (⊥ c)", "relative_intensity": 0, "raman_active": true, "kinetic_energy": "K 47%, O 38%"}, {"frequency_cm-1": 153, "symmetry": "E (⊥ c)", "relative_intensity": 0, "raman_active": true, "kinetic_energy": "K 56%, O 32%"}, {"frequency_cm-1": 163, "symmetry": "A2 (∥ c)", "relative_intensity": 0, "raman_active": false, "kinetic_energy": "K 83%"}, {"frequency_cm-1": 169, "symmetry": "E (⊥ c)", "relative_intensity": 0, "raman_active": true, "kinetic_energy": "O 49%, Ga 39%"}, {"frequency_cm-1": 171, "symmetry": "E (⊥ c)", "relative_intensity": 0, "raman_active": true, "kinetic_energy": "O 49%, K 30%, Ga 19%"}, {"frequency_cm-1": 174, "symmetry": "E (⊥ c)", "relative_intensity": 0, "raman_active": true, "kinetic_energy": "O 50%, Ga 37%"}, {"frequency_cm-1": 180, "symmetry": "A2 (∥ c)", "relative_intensity": 0, "raman_active": false, "kinetic_energy": "O 76%", "motion": "turns BO₃ groups"}, {"frequency_cm-1": 184, "symmetry": "A1", "relative_intensity": null, "raman_active": true, "kinetic_energy": "O 86%", "motion": "turns BO₃ groups"}, {"frequency_cm-1": 187, "symmetry": "A2 (∥ c)", "relative_intensity": 0, "raman_active": false, "kinetic_energy": "K 79%"}, {"frequency_cm-1": 191, "symmetry": "E (⊥ c)", "relative_intensity": 0, "raman_active": true, "kinetic_energy": "Ga 35%, O 32%, K 27%"}, {"frequency_cm-1": 192, "symmetry": "A1", "relative_intensity": null, "raman_active": true, "kinetic_energy": "O 68%, Ga 16%, B 15%", "motion": "shifts BO₃ groups"}, {"frequency_cm-1": 207, "symmetry": "E (⊥ c)", "relative_intensity": 0, "raman_active": true, "kinetic_energy": "O 56%, K 30%"}, {"frequency_cm-1": 208, "symmetry": "A2 (∥ c)", "relative_intensity": 0, "raman_active": false, "kinetic_energy": "O 64%, Ga 30%"}, {"frequency_cm-1": 210, "symmetry": "E (⊥ c)", "relative_intensity": 0, "raman_active": true, "kinetic_energy": "Ga 53%, O 45%"}, {"frequency_cm-1": 218, "symmetry": "A1", "relative_intensity": null, "raman_active": true, "kinetic_energy": "O 66%, Ga 28%"}, {"frequency_cm-1": 219, "symmetry": "A2 (∥ c)", "relative_intensity": 2, "raman_active": false, "kinetic_energy": "O 53%, Ga 32%"}, {"frequency_cm-1": 226, "symmetry": "E (⊥ c)", "relative_intensity": 3, "raman_active": true, "kinetic_energy": "O 73%, Ga 18%"}, {"frequency_cm-1": 240, "symmetry": "E (⊥ c)", "relative_intensity": 3, "raman_active": true, "kinetic_energy": "O 82%, Ga 15%"}, {"frequency_cm-1": 270, "symmetry": "E (⊥ c)", "relative_intensity": 0, "raman_active": true, "kinetic_energy": "O 68%, Ga 24%"}, {"frequency_cm-1": 297, "symmetry": "A1", "relative_intensity": null, "raman_active": true, "kinetic_energy": "Ga 45%, O 45%"}, {"frequency_cm-1": 297, "symmetry": "A2 (∥ c)", "relative_intensity": 0, "raman_active": false, "kinetic_energy": "Ga 48%, O 41%"}, {"frequency_cm-1": 308, "symmetry": "A1", "relative_intensity": null, "raman_active": true, "kinetic_energy": "Ga 65%, O 33%"}, {"frequency_cm-1": 356, "symmetry": "A2 (∥ c)", "relative_intensity": 2, "raman_active": false, "kinetic_energy": "O 70%, B 17%", "motion": "shifts BO₃ groups"}, {"frequency_cm-1": 359, "symmetry": "A1", "relative_intensity": null, "raman_active": true, "kinetic_energy": "O 74%"}, {"frequency_cm-1": 386, "symmetry": "A2 (∥ c)", "relative_intensity": 0, "raman_active": false, "kinetic_energy": "O 61%, Ga 31%"}, {"frequency_cm-1": 390, "symmetry": "E (⊥ c)", "relative_intensity": 6, "raman_active": true, "kinetic_energy": "O 59%, Ga 28%"}, {"frequency_cm-1": 393, "symmetry": "E (⊥ c)", "relative_intensity": 8, "raman_active": true, "kinetic_energy": "O 59%, Ga 28%"}, {"frequency_cm-1": 394, "symmetry": "A1", "relative_intensity": null, "raman_active": true, "kinetic_energy": "O 47%, Ga 38%, B 15%"}, {"frequency_cm-1": 402, "symmetry": "E (⊥ c)", "relative_intensity": 2, "raman_active": true, "kinetic_energy": "O 69%, Ga 19%"}, {"frequency_cm-1": 403, "symmetry": "E (⊥ c)", "relative_intensity": 2, "raman_active": true, "kinetic_energy": "O 69%, Ga 19%"}, {"frequency_cm-1": 449, "symmetry": "A2 (∥ c)", "relative_intensity": 0, "raman_active": false, "kinetic_energy": "O 87%", "motion": "turns BO₃ groups"}, {"frequency_cm-1": 476, "symmetry": "A1", "relative_intensity": null, "raman_active": true, "kinetic_energy": "O 79%, Ga 19%", "motion": "turns BO₃ groups"}, {"frequency_cm-1": 479, "symmetry": "E (⊥ c)", "relative_intensity": 0, "raman_active": true, "kinetic_energy": "O 75%, Ga 24%", "motion": "turns BO₃ groups"}, {"frequency_cm-1": 481, "symmetry": "E (⊥ c)", "relative_intensity": 0, "raman_active": true, "kinetic_energy": "O 75%, Ga 24%", "motion": "turns BO₃ groups"}, {"frequency_cm-1": 659, "symmetry": "A2 (∥ c)", "relative_intensity": 0, "raman_active": false, "kinetic_energy": "O 68%, B 30%", "motion": "bends BO₃ groups"}, {"frequency_cm-1": 661, "symmetry": "A1", "relative_intensity": null, "raman_active": true, "kinetic_energy": "O 68%, B 30%", "motion": "bends BO₃ groups"}, {"frequency_cm-1": 664, "symmetry": "E (⊥ c)", "relative_intensity": 1, "raman_active": true, "kinetic_energy": "O 67%, B 27%", "motion": "bends BO₃ groups"}, {"frequency_cm-1": 667, "symmetry": "E (⊥ c)", "relative_intensity": 0, "raman_active": true, "kinetic_energy": "O 63%, B 31%", "motion": "bends BO₃ groups"}, {"frequency_cm-1": 688, "symmetry": "A1", "relative_intensity": null, "raman_active": true, "kinetic_energy": "O 85%", "motion": "bends BO₃ groups"}, {"frequency_cm-1": 693, "symmetry": "A2 (∥ c)", "relative_intensity": 0, "raman_active": false, "kinetic_energy": "O 85%", "motion": "bends BO₃ groups"}, {"frequency_cm-1": 699, "symmetry": "E (⊥ c)", "relative_intensity": 3, "raman_active": true, "kinetic_energy": "O 85%", "motion": "bends BO₃ groups"}, {"frequency_cm-1": 702, "symmetry": "E (⊥ c)", "relative_intensity": 0, "raman_active": true, "kinetic_energy": "O 85%", "motion": "bends BO₃ groups"}, {"frequency_cm-1": 729, "symmetry": "A2 (∥ c)", "relative_intensity": 6, "raman_active": false, "kinetic_energy": "B 61%, O 38%", "motion": "bends BO₃ groups"}, {"frequency_cm-1": 733, "symmetry": "E (⊥ c)", "relative_intensity": 0, "raman_active": true, "kinetic_energy": "B 57%, O 42%", "motion": "bends BO₃ groups"}, {"frequency_cm-1": 745, "symmetry": "E (⊥ c)", "relative_intensity": 1, "raman_active": true, "kinetic_energy": "B 60%, O 39%", "motion": "bends BO₃ groups"}, {"frequency_cm-1": 754, "symmetry": "A1", "relative_intensity": null, "raman_active": true, "kinetic_energy": "B 57%, O 42%", "motion": "bends BO₃ groups"}, {"frequency_cm-1": 863, "symmetry": "A1", "relative_intensity": null, "raman_active": true, "kinetic_energy": "O 92%", "motion": "stretches Ga–O"}, {"frequency_cm-1": 872, "symmetry": "A2 (∥ c)", "relative_intensity": 9, "raman_active": false, "kinetic_energy": "O 92%", "motion": "stretches Ga–O"}, {"frequency_cm-1": 900, "symmetry": "A2 (∥ c)", "relative_intensity": 0, "raman_active": false, "kinetic_energy": "O 92%", "motion": "stretches Ga–O"}, {"frequency_cm-1": 991, "symmetry": "A2 (∥ c)", "relative_intensity": 0, "raman_active": false, "kinetic_energy": "O 100%", "motion": "stretches B–O symmetrically"}, {"frequency_cm-1": 991, "symmetry": "E (⊥ c)", "relative_intensity": 0, "raman_active": true, "kinetic_energy": "O 98%", "motion": "stretches B–O symmetrically"}, {"frequency_cm-1": 992, "symmetry": "A1", "relative_intensity": null, "raman_active": true, "kinetic_energy": "O 100%", "motion": "stretches B–O symmetrically"}, {"frequency_cm-1": 995, "symmetry": "E (⊥ c)", "relative_intensity": 0, "raman_active": true, "kinetic_energy": "O 98%", "motion": "stretches B–O symmetrically"}, {"frequency_cm-1": 1252, "symmetry": "E (⊥ c)", "relative_intensity": 3, "raman_active": true, "kinetic_energy": "B 73%, O 27%", "motion": "stretches B–O antisymmetrically"}, {"frequency_cm-1": 1255, "symmetry": "E (⊥ c)", "relative_intensity": 100, "raman_active": true, "kinetic_energy": "B 73%, O 27%", "motion": "stretches B–O antisymmetrically"}, {"frequency_cm-1": 1275, "symmetry": "E (⊥ c)", "relative_intensity": 0, "raman_active": true, "kinetic_energy": "B 73%, O 27%", "motion": "stretches B–O antisymmetrically"}, {"frequency_cm-1": 1289, "symmetry": "E (⊥ c)", "relative_intensity": 5, "raman_active": true, "kinetic_energy": "B 73%, O 26%", "motion": "stretches B–O antisymmetrically"}, {"frequency_cm-1": 1324, "symmetry": "A1", "relative_intensity": null, "raman_active": true, "kinetic_energy": "B 68%, O 31%", "motion": "stretches B–O antisymmetrically"}, {"frequency_cm-1": 1332, "symmetry": "A2 (∥ c)", "relative_intensity": 0, "raman_active": false, "kinetic_energy": "B 69%, O 31%", "motion": "stretches B–O antisymmetrically"}, {"frequency_cm-1": 1353, "symmetry": "A2 (∥ c)", "relative_intensity": 0, "raman_active": false, "kinetic_energy": "B 69%, O 31%", "motion": "stretches B–O antisymmetrically"}, {"frequency_cm-1": 1366, "symmetry": "A1", "relative_intensity": null, "raman_active": true, "kinetic_energy": "B 70%, O 30%", "motion": "stretches B–O antisymmetrically"}]}, "ground_state": {"method": "r²SCAN", "program": "dft", "energy_above_hull_meV_per_atom": 0, "magnetic_order": "none"}, "notes_on_the_results": {"notes": ["The Born charges, as means over directions and each element's atoms, are 1.17 for K, 2.75 for Ga, 2.04 for B and −1.70 for O. A line's dipole needn't follow from the mean Born charges, since their principal values run from 0.43 to 2.88 for B and from −2.78 to −0.94 for O.", "The lowest vibration at Γ, at 21 cm⁻¹, is too near zero to tell whether the crystal would distort."]}, "run_times": {"this_property": ["r²SCAN DFPT Γ-point phonons, permittivity and Born charges with their ground state (39 atoms, 18 k-points, further k-points of its own for the field's response): 6.6 min on 16 vCPUs (Intel Xeon)."]}}